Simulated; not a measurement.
{"formula": "NaReH2Cl8", "space_group": "P-1", "property": "refractive index and optical absorption", "method": {"name": "r²SCAN+rVV10 by independent particles, moved to HSE06's gap, without excitons, local fields, phonons or spin–orbit coupling", "program": "dft", "known_error": "We have no test on magnets, and in our tests on 54 other crystals with direct gaps over 1.2 eV, it missed the refractive index measured below the gap by 3% on average."}, "notes": ["Spin–orbit coupling, which is left out, may change the gap and this spectrum.", "The onsets share the error of HSE06's gap. In our one test on a magnet of a 4d or 5d metal HSE06's gap was about 2 eV wider than the measured one, and in 44 magnetic insulators of 3d metals it missed by 0.7 eV on average.", "The remaining notes are on the crystal's structure and ground state.", "The crystal's structure is within 0.1 Å of space group C2/m.", "Without a U, the gap in r²SCAN+rVV10 of a compound with moments on an open d shell can be several times too narrow.", "The magnetic orders were compared without spin–orbit coupling, which is strong on Re, and can change which is lowest.", "r²SCAN+rVV10 can choose the wrong magnetic order, or give one to a crystal that really has none."], "caution": "Some of these results are doubtful; see the notes after them.", "values": {"refractive_index_at_long_wavelengths": 2.58, "electronic_permittivity": 6.67, "refractive_index_at_589_nm": 2.08, "refractive_index_at_589_nm_by_polarisation": {"at 24° from a": 1.93, "at 21° from b": 2.07, "at 29° from c": 2.22}, "birefringence_at_long_wavelengths": 1.158, "birefringence_at_589_nm": 0.293, "abbe_number": null, "onset_of_direct_absorption_at_1_per_μm_eV": 0.92, "onset_above_band_gap_eV": 0.0, "onset_of_direct_absorption_at_10_per_μm_eV": 0.92, "direct_absorption_at_589_nm_per_μm": 0.92, "efficiency_of_an_ideal_solar_cell_0.5_μm_thick_by_direct_absorption_percent": 21.3}, "structure": {"cell": {"a": 6.053, "b": 6.068, "c": 7.676, "alpha": 88.72, "beta": 87.92, "gamma": 73.86}, "sites": [["Na", "1a", 0, 0, 0], ["Re", "1b", 0, 0, 0.5], ["H", "2i", 0.2815, 0.2878, 0.1867], ["Cl", "2i", 0.2328, 0.7753, 0.2872], ["Cl", "2i", 0.2368, 0.2373, 0.4946], ["Cl", "2i", 0.2255, 0.769, 0.7125], ["Cl", "2i", 0.2898, 0.2903, 0.0174]], "relaxed_in": "r²SCAN+rVV10", "starting_structure": "a calculated one from the Alexandria database"}, "ground_state": {"method": "r²SCAN+rVV10", "program": "dft", "energy_above_hull_meV_per_atom": 10, "magnetic_order": "antiferromagnetic", "kind_of_order_is_decided_in_this_method": false}, "notes_on_the_results": {"notes": ["Every transition is moved up by 0.75 eV, which makes the least direct gap 0.92 eV, as in HSE06. That is also its band gap.", "The transition across r²SCAN+rVV10's least direct gap is weak: its Kane energy 2|p|²/m is 0.06 eV, as a mean over polarisations. No transition at that point up to 3.0 eV higher has a mean Kane energy of 1 eV. But absorption is strong just above that gap, so the transition across the least direct gap doesn't describe the edge.", "Some polarisation reaches 1 per μm at 0.92 eV, but from 1.60 to 2.07 eV none does, and only at 2.21 eV do they all. The first polarisation lies at 18° from a and the last at 31° from c, 71° apart. In between, the strongest absorption falls back to 0.00 per μm, at 1.72 eV.", "Up to 8 eV, the mean ε₂, smoothed by 0.1 eV, has 5 peaks, of which the lowest in energy and the most prominent are 14 at 1.0 eV, 2.4 at 3.2 eV, 3.2 at 4.1 eV and 2.9 at 6.5 eV.", "Light of 589 nm lies above the direct gap, so the index there is the real part of a complex one, which we haven't tested and which can change fast with the wavelength. The mean index rises by 0.1197 from 656 to 486 nm, for an Abbe number of 9.0, which doesn't count, since the crystal absorbs at or near those wavelengths.", "Sunlight (AM1.5G) offers 52.1 mA/cm² above the band gap of 0.92 eV, of which a film 500 nm thick on a mirror, with no reflection at its front, absorbs 37.2. With only the radiative loss of a perfect absorber with that gap, a film's efficiency would be 21.3%. That is as uncertain as the absorption near the edge.", "The shift exceeds the gap that it corrects, so the strength of the absorption near the edge is uncertain. Where that absorption is strong, the index is uncertain too, even at long wavelengths. In a magnet one shift for all transitions is crude, and those within an ion's own shell, which colour many such crystals, are missing. Local fields would lower the index and the absorption most for light polarised perpendicular to its chains. If p, d or f levels of Re form a band edge, spin–orbit coupling mixes them, which can brighten a weak or forbidden transition, though not one that parity forbids, and can shrink the spread between polarisations.", "A weaker band lies below the main absorption, and the onset at 1 per μm may be either's.", "The remaining notes are on the crystal's structure and ground state.", "The crystal's relaxation moved far from the starting structure.", "The magnetic order is undecided, since the lowest states are too close to rank with confidence."]}, "run_times": {"this_property": ["HSE06 single point with band energies, 3 runs (24 atoms, 16 k-points, spin-polarised): from 49 s to 2.3 min (both of those: bands at 10 k-points) on 32 vCPUs, summing to 5.1 min.", "PBEsol+U single point, 4 runs (24 atoms, 9 k-points, spin-polarised): 12 to 14 s each on 4 vCPUs (Intel Xeon), summing to 50 s.", "PBEsol+U search for the lowest filling of the orbitals (24 atoms, 9 k-points, spin-polarised, light settings): 83 s on 4 vCPUs (Intel Xeon).", "PBEsol+U single point (24 atoms, 9 k-points, spin-polarised): 15 s on 4 vCPUs (Intel Xeon).", "r²SCAN+rVV10 single point with independent-particle optics (24 atoms, 72 k-points, 193 bands, k·p interpolation between the k-points, spin-polarised): 2.9 min on 16 vCPUs (Intel Xeon).", "r²SCAN+rVV10 single point with independent-particle optics (24 atoms, 72 k-points, 1 k-point for the optics, 40 empty bands, spin-polarised): 63 s on 16 vCPUs (AMD EPYC).", "Together these used 3.9 vCPU-hours."]}}